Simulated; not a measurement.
{"formula": "Sr2Zn2O2TeSe", "space_group": "P3m1", "property": "phonon spectrum", "method": {"name": "harmonic phonons by finite displacements in r²SCAN", "program": "The DFT code for the forces and phonopy 4.13 for the interpolation, with our own scripts for the force constants and sums", "known_error": "In our tests of r²SCAN on insulators without moments, the highest optical frequency at Γ, without any longitudinal shift, was typically 1.3% from the measured one (91 crystals) and the entropy at 298 K 1.2% (62), with nine in ten within about 6 and 4%, but one soft polar mode was 30% too low."}, "notes": ["The force constants are from frozen waves at 4 distinct wavevectors, on a superlattice that is at least 8 Å across.", "The LO–TO splitting is from Born charges and ε∞ found by perturbation theory with r²SCAN.", "The optical frequencies at Γ are without the shift of the longitudinal modes.", "On a superlattice under 10 Å across the displacements may be off by 5% or more, since it has few of the long waves on which they rest.", "The sums over the modes are given whether or not the crystal survives to each temperature, and leave out anharmonicity and thermal expansion.", "An instability between the calculated wavevectors could be missed, as could a weak one to a uniform strain.", "The Debye temperature is that of a Debye spectrum with the same mean frequency, and can lie far from the usual one, which rests on the sound waves.", "The dispersion's lines are in the reciprocal axes of the conventional cell, and run from Γ up to the wave that doubles the primitive cell. A point with * is interpolated, which is least sure for the lowest branches, and can make a real mode imaginary. At ζ = 0 the longitudinal modes have their shift for that direction. On a superlattice under 10 Å across, a low mode with * can be off by half or more, as one was in our test of HfVGe.", "The values leave out spin–orbit coupling.", "The remaining notes are on the crystal's structure and ground state.", "The gap of an oxide of Zn, Cd, In or tetravalent Sn in r²SCAN is often half the real one.", "With spin–orbit coupling a gap in r²SCAN is usually too narrow, so it needn't be nearer the real one than the gap without."], "values": {"has_imaginary_modes": false, "highest_frequency_cm-1": 594, "optical_frequencies_at_gamma_cm-1": [48, 48, 73, 73, 86, 89, 89, 120, 129, 154, 154, 162, 162, 190, 198, 309, 309, 311, 311, 529, 593], "highest_longitudinal_frequency_at_gamma_cm-1": 594, "frequencies_at_zone_boundary_cm-1": {"A": [29, 29, 32, 32, 51, 55, 79, 79, 86, 86, 140, 154, 154, 154, 162, 162, 195, 197, 309, 309, 310, 310, 592, 594], "M": [53, 67, 71, 74, 89, 102, 105, 113, 114, 128, 154, 155, 167, 167, 175, 180, 206, 208, 296, 298, 359, 373, 516, 521], "L": [53, 66, 72, 74, 91, 103, 106, 112, 113, 128, 155, 155, 162, 167, 177, 181, 205, 208, 296, 298, 366, 368, 516, 521]}, "dispersion_cm-1": {"(ζ, 0, 0)": {"ζ = 0": [0, 0, 0, 48, 48, 73, 73, 87, 89, 91, 120, 129, 154, 159, 162, 184, 190, 198, 309, 311, 311, 371, 529, 593], "ζ = 1/8*": [26, 29, 49, 50, 62, 72, 80, 92, 101, 106, 117, 123, 154, 159, 163, 181, 192, 196, 307, 309, 331, 372, 527, 573], "ζ = 1/4*": [44, 54, 55, 70, 76, 88, 92, 100, 112, 123, 129, 135, 154, 164, 165, 176, 196, 200, 303, 305, 352, 373, 522, 542], "ζ = 3/8*": [51, 64, 69, 71, 87, 98, 101, 110, 113, 130, 146, 155, 155, 166, 172, 184, 199, 205, 298, 300, 358, 373, 518, 525], "ζ = 1/2": [53, 67, 71, 74, 89, 102, 105, 113, 114, 128, 154, 155, 167, 167, 175, 180, 206, 208, 296, 298, 359, 373, 516, 521]}, "(ζ, ζ, 0)": {"ζ = 0": [0, 0, 0, 48, 48, 73, 73, 87, 89, 91, 120, 129, 154, 159, 162, 184, 190, 198, 309, 311, 311, 371, 529, 593], "ζ = 1/6*": [56, 63, 66, 68, 77, 88, 104, 108, 112, 123, 133, 138, 158, 168, 168, 174, 196, 198, 305, 307, 353, 370, 521, 535], "ζ = 1/4*": [63, 75, 79, 83, 94, 95, 105, 119, 131, 136, 147, 154, 166, 168, 173, 177, 198, 200, 311, 314, 347, 358, 516, 521], "ζ = 1/3*": [66, 70, 83, 93, 101, 101, 109, 115, 145, 148, 153, 155, 165, 168, 172, 180, 196, 199, 328, 329, 335, 336, 513, 519], "ζ = 1/2": [53, 67, 71, 74, 89, 102, 105, 113, 114, 128, 154, 155, 167, 167, 175, 180, 206, 208, 296, 298, 359, 373, 516, 521]}, "(0, 0, ζ)": {"ζ = 0": [0, 0, 0, 48, 48, 73, 73, 87, 89, 89, 124, 154, 154, 162, 162, 163, 192, 198, 309, 309, 311, 311, 591, 594], "ζ = 1/8*": [8, 8, 14, 46, 46, 74, 74, 84, 89, 89, 127, 154, 154, 162, 162, 162, 193, 198, 309, 309, 311, 311, 591, 594], "ζ = 1/4*": [16, 16, 27, 42, 42, 76, 76, 76, 88, 88, 132, 154, 154, 159, 162, 162, 193, 198, 309, 309, 311, 311, 592, 594], "ζ = 3/8*": [23, 23, 37, 37, 40, 65, 78, 78, 87, 87, 137, 154, 154, 156, 162, 162, 194, 197, 309, 309, 311, 311, 592, 594], "ζ = 1/2": [29, 29, 32, 32, 51, 55, 79, 79, 86, 86, 140, 154, 154, 154, 162, 162, 195, 197, 309, 309, 310, 310, 592, 594]}}, "density_of_states": {"bin_width_cm-1": 40, "percent_of_modes": [1, 16, 20, 15, 19, 3, 0, 8, 5, 4, 0, 0, 3, 5, 0]}, "mean_frequency_cm-1": 193, "mean_frequency_by_element_cm-1": {"Sr": 126, "Zn": 154, "O": 369, "Te": 109, "Se": 134}, "debye_temperature_of_the_mean_frequency_K": 369, "widest_gap_cm-1": 139, "branch_groups": [{"branches": 16, "range_cm-1": [0, 184], "kinetic_energy_percent": {"Sr": 33, "Zn": 30, "Te": 17, "Se": 17}}, {"branches": 2, "range_cm-1": [190, 208], "kinetic_energy_percent": {"Zn": 45, "Sr": 24, "Se": 15, "Te": 11}}, {"branches": 4, "range_cm-1": [296, 374], "kinetic_energy_percent": {"O": 93}}, {"branches": 2, "range_cm-1": [513, 594], "kinetic_energy_percent": {"O": 87, "Zn": 13}}], "zero_point_energy_meV_per_atom": 35.8, "vibrational_free_energy_meV_per_atom": {"50 K": 35, "100 K": 31, "200 K": 11, "298 K": -18, "600 K": -152, "1000 K": -387}, "vibrational_entropy_J_per_K_mol_atoms": {"50 K": 4.2, "100 K": 12.2, "200 K": 24.7, "298 K": 33.4, "600 K": 50.0, "1000 K": 62.5}, "isochoric_heat_capacity_J_per_K_mol_atoms": {"50 K": 7.9, "100 K": 15.1, "200 K": 20.7, "298 K": 22.7, "600 K": 24.3, "1000 K": 24.7}, "isochoric_specific_heat_at_298_K_J_per_g_K": 0.333, "mean_on_site_force_constant_N_per_m": {"Sr": 99, "Zn": 126, "O": 142, "Te": 109, "Se": 93}, "rms_displacement_along_one_axis_at_298_K_Å": {"Sr": 0.099, "Zn": 0.108, "O": 0.101, "Te": 0.099, "Se": 0.095}, "rms_displacement_along_one_axis_at_0_K_Å": {"Sr": 0.043, "Zn": 0.047, "O": 0.06, "Te": 0.039, "Se": 0.043}, "rms_displacement_by_axis_at_298_K_Å": {"Sr": {"c": 0.11, "perpendicular to c": 0.092}, "Zn": {"c": 0.098, "perpendicular to c": 0.113}, "O": {"c": 0.097, "perpendicular to c": 0.103}, "Te": {"c": 0.1, "perpendicular to c": 0.098}, "Se": {"c": 0.098, "perpendicular to c": 0.094}}}, "structure": {"cell": {"a": 4.108, "c": 12.067}, "sites": [["Sr", "1a", 0, 0, 0], ["Sr", "1b", "1/3", "2/3", 0.4803], ["Zn", "1c", "2/3", "1/3", 0.2718], ["Zn", "1c", "2/3", "1/3", 0.7916], ["O", "1c", "2/3", "1/3", 0.4283], ["O", "1c", "2/3", "1/3", 0.9483], ["Te", "1a", 0, 0, 0.6977], ["Se", "1b", "1/3", "2/3", 0.198]], "relaxed_in": "r²SCAN", "starting_structure": "a calculated one from the Open Quantum Materials Database"}, "ground_state": {"method": "r²SCAN", "program": "dft", "energy_above_hull_meV_per_atom": 13, "magnetic_order": "none"}, "notes_on_the_results": {"notes": ["The zone's boundary is listed only where a wave doubles the cell. The softest mode there has 42% of its kinetic energy on Te, 27% on Sr and 24% on Zn, and moves the atoms mostly perpendicular to c."]}, "run_times": {"this_property": ["r²SCAN single point (8 atoms, 256 k-points): 18 s on 4 vCPUs (AMD EPYC).", "r²SCAN single point, 56 runs: from 11 s (8 atoms, 256 k-points) to 44 s (16 atoms, 128 k-points) on 16 vCPUs, summing to 19 min.", "r²SCAN DFPT permittivity and Born charges with their ground state (8 atoms, 144 k-points, further k-points of its own for the field's response): 23 s on 16 vCPUs (AMD EPYC).", "phonopy, phonon spectrum and thermal properties from given force constants (8 atoms): 2 s on 4 vCPUs (AMD EPYC).", "phonopy, phonon density of states from given force constants (8 atoms): 1 s on 4 vCPUs (AMD EPYC).", "phonopy, phonon dispersion from given force constants (8 atoms): 1 s on 4 vCPUs (AMD EPYC).", "Together these used 5.1 vCPU-hours."]}}